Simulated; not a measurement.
{"formula": "Rb2PtCl6", "space_group": "Fm-3m", "property": "point defect", "of": {"defect": "F on Cl's site"}, "method": {"name": "HSE06 supercell at one k-point, with the atoms held where r²SCAN+rVV10 left them after a search in PBEsol, and corrected for its size", "program": "VASP 6.6.1, with our DFT code for the band gap and the permittivities, and pydefect 0.10.1 for the correction"}, "notes": ["Charges from +2 to −2 were calculated, in a supercell of 54 atoms whose images lie 12.0 Å apart. There, at one mean-value k-point, away from Γ, VASP relaxed 14 defect structures with PBEsol, and then, with r²SCAN+rVV10, the best at each charge that the defect held. A relaxation stops, often at its first step in the second functional, once it is predicted to gain under 4 meV more in the first or 8 meV in the second, and that gain is counted. One that runs out of steps may have up to 50 meV left. The size correction (after Kumagai and Oba) uses a static permittivity of 5.4.", "An electron that might trap itself beside it wasn't sought.", "The remaining notes are on the crystal's structure and ground state.", "In our tests on compounds of Rh, Ir, Pd, Pt or Au with oxygen or a halogen, the gap in r²SCAN+rVV10 was typically 30 to 50% narrower than HSE06's, which may itself be too wide.", "With spin–orbit coupling a gap in r²SCAN+rVV10 is usually too narrow, so it needn't be nearer the real one than the gap without."], "caution": "Some of these results are doubtful; see the notes after them.", "structure": {"cell": {"a": 9.824}, "sites": [["Rb", "8c", 0.25, 0.25, 0.25], ["Pt", "4a", 0, 0, 0], ["Cl", "24e", 0.2374, 0, 0]], "relaxed_in": "r²SCAN+rVV10", "starting_structure": "a measured one from the Crystallography Open Database"}, "values": {"stable_charges": null, "transition_levels": null}, "ground_state": {"method": "r²SCAN+rVV10", "program": "our DFT code", "energy_above_hull_meV_per_atom": 0, "magnetic_order": "none"}, "notes_on_the_results": {"notes": ["VASP then ran HSE06 on two of the defect's structures and on the perfect cell, with the atoms held. Those are the states that were stable in r²SCAN or might become so, and the hybrid hasn't tested any other charge. The valence-band top is the perfect cell's highest level, moved by r²SCAN's step from its k-point to the true top, and the gap of 3.2 eV is HSE06's by our DFT code. These values leave out spin–orbit coupling, which narrows the ground state's gap by 0.14 eV.", "Its levels in HSE06 aren't settled, since not every run finished soundly.", "Counting from the valence-band top, the study from r²SCAN+rVV10's energies, in the same gap, has (+1/0) at 0.28 eV. That study's energy at a charge of +1 isn't plain r²SCAN's, whose self-interaction tends to spread a carrier. The trapped hole's energy is taken from its orbital, as calculated in the same structure without that carrier. Not all of that study's levels are settled.", "These further numbers aren't settled. HSE06 has only a state at a charge of 0, and so no level."], "on_the_method": {"known_error": "This sort of defect wasn't checked systematically, but donors' levels deeper than 0.1 eV were 0.3 eV from measured ones on average, and anion vacancies' 0.5 eV."}}, "run_times": {"this_property": ["Our DFT code, r²SCAN single point, 2 runs (9 atoms): 5 s (4×4×4 k-mesh) and 9 s (6×6×6 k-mesh) on 4 vCPUs (AMD EPYC).", "Our DFT code, r²SCAN single point with band energies, 2 runs (9 atoms, 4×4×4 k-mesh): 6 s (bands at 3 k-points) and 9 s (bands at 20 k-points) on 4 vCPUs (AMD EPYC).", "Our DFT code, HSE06 single point (9 atoms, 4×4×4 k-mesh): 18 s on 16 vCPUs (AMD EPYC).", "Our DFT code, r²SCAN single point with band energies (9 atoms, 5×5×5 k-mesh, bands at 4 k-points): 9 s on 4 vCPUs (AMD EPYC).", "Our DFT code, r²SCAN DFPT Γ-point phonons, permittivity and Born charges with their ground state (9 atoms, 4×4×4 k-mesh, further k-points of its own for the field's response): 18 s on 16 vCPUs (AMD EPYC).", "pydefect, finite-size charge corrections, 14 runs: 2 to 5 s each on 4 vCPUs, summing to 34 s.", "Its runs, timed or not, include those on the perfect crystal, and the semilocal search for the defect's structures."]}}